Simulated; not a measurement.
{"formula": "SrAuF6", "space_group": "C2/m", "property": "orbital make-up of the electronic states", "method": {"name": "r²SCAN, with Löwdin's projections of the states", "program": "our DFT code", "known_error": "In our tests on 61 crystals, our DFT code and VASP agreed within 0.05 eV on a centre and 1 point on a share nine times in ten, but another choice of orbitals often changes a share by 10 to 60% of itself, and typically moves a centre by 0.1 eV, or by 0.3 for an early metal's d and 0.7 for a metal's p."}, "notes": ["Our DFT code projects the states on free atoms' orbitals, made orthogonal by Löwdin's method, and our own script averages over energy, so counts and shares are approximate.", "A shell's centre is the mean energy of the middle 80% of its filled states, over all its element's atoms, and its marks are the means around their 10% and 90% points. Its count includes its share of the bonds, so a formally empty shell has one too.", "What a shell has below the lowest energy that is counted, as in the 2s bands of N, O and F, is left out, so its count can be short.", "Energies are from the valence-band top, and states are counted down to −12 eV. A shell may have gaps between its marks, so its centre is a mean and needn't be a level. Weight in a distant band can pull a mark far out, and the centre too.", "The shares of the highest filled and the lowest empty state are means over any states that are degenerate with them. Those within 0.3 eV can differ, since a flatter band nearby can outweigh that state.", "The rest of the states lies in shells that aren't named, such as most elements' outer s, or in no orbital, as between the atoms. Most metals' empty p shells aren't projected on, so their neighbours' counts and shares take in part of that weight.", "The empty d shell of Sr is projected on for the shares, and not for the counts.", "The d shell of Sr is wide enough to take in part of the neighbours' states, so its weight in the filled states can be too high.", "These states are calculated without spin–orbit coupling, which would split Au 5d.", "The remaining notes are on the crystal's structure and ground state.", "r²SCAN can choose the wrong magnetic order, or give one to a crystal that really has none."], "caution": "The crystal's structure or ground state is in some doubt; see the notes after the results.", "values": {"filled_shells": {"Au 5d": {"electrons_per_atom": 8.3, "centre_eV": -4.89, "lower_mark_eV": -7.1, "upper_mark_eV": -1.4}, "F 2p": {"electrons_per_atom": 5.6, "centre_eV": -3.39, "lower_mark_eV": -6.0, "upper_mark_eV": -1.9}}, "shares_within_0.3_eV_of_the_valence_band_top_percent": {"F 2p": 55, "Au 5d": 41, "Sr 4d": 1, "the rest": 3}, "shares_within_0.3_eV_of_the_conduction_band_bottom_percent": {"F 2p": 48, "Au 5d": 46, "Sr 4d": 1, "the rest": 5}, "shares_of_the_highest_filled_state_percent": {"F 2p": 57, "Au 5d": 40, "the rest": 3}, "shares_of_the_lowest_empty_state_percent": {"Au 5d": 47, "F 2p": 46, "Sr 4d": 2, "the rest": 5}}, "structure": {"cell": {"a": 6.423, "b": 6.514, "c": 5.766, "beta": 109.18}, "sites": [["Sr", "2a", 0, 0, 0], ["Au", "2d", 0, 0.5, 0.5], ["F", "4i", 0.1987, 0, 0.4862], ["F", "8j", 0.1115, 0.3037, 0.7945]], "relaxed_in": "r²SCAN", "starting_structure": "a calculated one from the Alexandria database"}, "ground_state": {"method": "r²SCAN", "program": "our DFT code", "energy_above_hull_meV_per_atom": 39, "magnetic_order": "antiferromagnetic"}, "notes_on_the_results": {"notes": ["The remaining notes are on the crystal's structure and ground state.", "Without a U, the gap in r²SCAN of a compound with moments on an open d shell can be several times too narrow."]}, "run_times": {"this_property": ["Our DFT code, r²SCAN single point with density of states, 2 runs (16 atoms, 147 k-points, 720-point k-mesh for the density of states, spin-polarised): 43 to 78 s each on 16 vCPUs (Intel Xeon).", "Of these, the runs added for the analysis of the shells (methods run: r²SCAN) used 21 vCPU-minutes.", "Of these, the runs added for the analysis of the band edges (methods run: r²SCAN) used 11 vCPU-minutes.", "A calculation may also rest on runs that weren't added for it."]}}